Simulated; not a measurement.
{"formula": "Rb3TbY2Te6", "space_group": "C2/m", "property": "band gap", "method": {"name": "HSE06, without phonons or spin–orbit coupling, but for the values that name the coupling", "program": "our DFT code", "known_error": "In our tests on six semiconductors with 4f electrons in the core, HSE06's gap was narrower than the measured one, mostly an edge of absorption, by 0.35 eV on average and by up to 0.6."}, "notes": ["HSE06's band edges were sought on its k-mesh, at points where the ground state's bands lie at or near their edges, and where its own levels pointed to a narrower gap. So a place that symmetry doesn't fix is usually taken from those bands, and is only rough.", "Real 4f levels can lie within the gap, and absorb light below it.", "Coordinates of k are in the reciprocal axes of the conventional cell.", "The remaining notes are on the crystal's structure and ground state.", "Tb is calculated as trivalent, with its 4f electrons held in the core, so their moment and levels are left out. Its PAW file is pslibrary's, regenerated with an added f projector that was set by agreement with VASP.", "The ground state's values with spin–orbit coupling are our DFT code's without it, plus the changes that VASP finds in r²SCAN, since our DFT code can't add it with our PAW files that hold 4f electrons in the core."], "caution": "The crystal's structure or ground state is in some doubt; see the notes after the results.", "values": {"band_gap_eV": 1.98, "gap_type": "indirect", "valence_top_at": "Γ", "conduction_bottom_at": "zone-boundary point k = (0.5, 0.5, −0.5)", "least_direct_gap_eV": 2.64, "least_direct_gap_at": "near k = (0, 0.83, 0)", "band_gap_with_spin_orbit_eV": 1.69, "least_direct_gap_with_spin_orbit_eV": 2.52}, "structure": {"cell": {"a": 7.777, "b": 13.471, "c": 8.824, "beta": 107.08}, "sites": [["Rb", "2a", 0, 0, 0], ["Rb", "4g", 0, 0.3335, 0], ["Tb", "2d", 0, 0.5, 0.5], ["Y", "4h", 0, 0.1667, 0.5], ["Te", "4i", 0.2336, 0, 0.7022], ["Te", "8j", 0.2343, 0.3331, 0.7023]], "relaxed_in": "r²SCAN+rVV10", "starting_structure": "a calculated one from the Alexandria database"}, "ground_state": {"method": "r²SCAN+rVV10", "program": "our DFT code", "energy_above_hull_meV_per_atom": 0, "band_gap_eV": 1.6, "band_gap_with_spin_orbit_eV": 1.31, "magnetic_order_without_4f_moments": "none"}, "notes_on_the_results": {"notes": ["The gap with spin–orbit coupling is HSE06's, less the 0.29 eV that the coupling takes from the gap in VASP's r²SCAN on this structure. That is only an estimate, and may be too wide, since VASP's band edges weren't searched for. The least direct gap with it is estimated in the same way. The coupling can't be added in our DFT code, since our PAW files with 4f electrons in the core are only scalar-relativistic.", "The remaining notes are on the crystal's structure and ground state.", "The ground state's band edges weren't searched for again with spin–orbit coupling, so its gap with that may be too wide."]}, "run_times": {"this_property": ["Our DFT code, HSE06 single point with band energies (12 atoms, 3×3×3 k-mesh, bands at 8 k-points): 7.3 min on 16 vCPUs (Intel Xeon)."]}}